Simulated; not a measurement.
{"formula": "Y2Au4Zn", "space_group": "C2/m", "property": "relaxed structure and formation energy", "method": {"name": "r²SCAN", "program": "our DFT code", "known_error": "On alloys and other crystals with few anions or none in our tests, it missed measured formation enthalpies by 0.05 eV per atom and volumes by 1.5% on average. Its competing phases and elements may have used any of our builds. Put on one zero, their energies agreed within 0.13 meV per atom in nine of ten, but about one magnetic run in fifty ended in another state."}, "notes": ["A learned potential took the relaxation's first steps, and DFT finished it. No distortion of lower symmetry was looked for, except any that an order of spins or orbitals brings, so the crystal may be unstable against one.", "The values with spin–orbit coupling rest on a further run, with no atom moved. All the others leave it out. In our tests on six compounds, our DFT code and VASP differed by 0.01 eV per atom on average in the coupling's effect on the formation energy.", "The hull is built from a list of measured and predicted phases of these elements, in the same method. Most of those were relaxed by a learned potential and then loosely by DFT, which in a few left the potential's cell as it was.", "In our tests the cohesive energies of 22 transition metals missed by 0.4 eV per atom on average, and a compound carries its elements' errors in proportion.", "The states at the Fermi level are averaged over about 0.1 eV.", "A label such as Au1 counts that element's sites, in the structure's order.", "The formation energy is relative to hcp Y (ferromagnetic in r²SCAN, unlike the real metal; the moments lower that metal by about 40 meV per Y atom), fcc Au and hcp Zn.", "Our list of phases has no other structure of this formula, so none was compared."], "values": {"formation_energy_eV_per_atom": -0.722, "energy_above_hull_meV_per_atom": 88, "cohesive_energy_eV_per_atom": 4.07, "band_gap_eV": 0.0, "states_at_fermi_level_per_eV_per_atom": 0.41, "unenhanced_sommerfeld_coefficient_mJ_per_K2_per_mol_of_atoms": 0.98, "density_g_per_cm3": 11.84, "volume_Å3_per_atom": 20.66, "magnetic_order": "none", "formation_energy_with_spin_orbit_eV_per_atom": -0.734, "band_gap_with_spin_orbit_eV": 0.0, "states_at_fermi_level_with_spin_orbit_per_eV_per_atom": 0.44, "dimensions_of_bonding": 3, "is_polar": false, "nearest_neighbours_Å": {"Au–Zn": 2.53, "Au–Au": 2.83, "Y–Au": 2.9}, "neighbours": {"Y": "8 Au at 2.90 to 3.13 Å and 3 Zn (1 at 3.20 and 2 at 3.25 Å)", "Au1": "1 Zn at 2.53 Å, 6 Au at 2.83 to 3.13 Å and 4 Y (2 at 3.10 and 2 at 3.13 Å)", "Au2": "4 Au (1 at 2.83, 1 at 2.97 and 2 at 3.13 Å), 4 Y (2 at 2.90, 1 at 2.92 and 1 at 2.95 Å) and 3 Zn (1 at 3.23 and 2 at 3.31 Å)", "Zn": "8 Au (2 at 2.53, 2 at 3.23 and 4 at 3.31 Å, the nearest two 180° apart) and 6 Y (2 at 3.20 and 4 at 3.25 Å)"}, "shortest_distances_of_other_pairs_Å": {"Y–Y": 3.94}, "lowest_mixture_of_other_formulas": [{"formula": "YAu2", "space_group": "I4/mmm", "share_of_atoms": 0.714, "formation_energy_eV_per_atom": -0.919, "structure_is_from": "the Materials Project"}, {"formula": "YAu2Zn3", "space_group": "P6/mmm", "share_of_atoms": 0.286, "formation_energy_eV_per_atom": -0.538, "structure_is_from": "OQMD"}], "energy_above_that_mixture_meV_per_atom": 88}, "structure": {"cell": {"a": 8.635, "b": 5.078, "c": 7.795, "beta": 122.19}, "sites": [["Y", "4i", 0.4359, 0, 0.2165], ["Au", "4i", 0.1776, 0, 0.3838], ["Au", "4i", 0.2189, 0, 0.7686], ["Zn", "2a", 0, 0, 0]], "relaxed_in": "r²SCAN", "before_relaxation": {"source": "a calculated one from the Alexandria database", "space_group": "C2/m", "cell": {"a": 8.683, "b": 5.125, "c": 7.882, "beta": 122.18}, "sites": [["Y", "4i", 0.4369, 0, 0.2165], ["Au", "4i", 0.1813, 0, 0.3855], ["Au", "4i", 0.2183, 0, 0.7702], ["Zn", "2a", 0, 0, 0]]}}, "notes_on_the_results": {"notes": ["No lower state came from starting with parallel or opposed spins."]}, "run_times": {"relaxation_and_ground_state": ["The learned potential PET-MAD, first guess at the structure, which DFT may not use (7 atoms): 10 s on 4 vCPUs (AMD EPYC).", "Our DFT code, r²SCAN single point, 8 runs (7 atoms): from 10 s (216 k-points, light settings) to 29 s (240 k-points, spin-polarised, light settings) on 4 vCPUs (Intel Xeon), summing to 2.3 min.", "Our DFT code, r²SCAN single point, 5 runs: from 10 s (7 atoms, 700 k-points) to 29 s (14 atoms, 108 k-points, spin-polarised, light settings) on 16 vCPUs, summing to 82 s.", "Our DFT code, r²SCAN relaxation, 2 runs (7 atoms): 11 s (700 k-points, 4 steps) and 12 s (240 k-points, 7 steps) on 16 vCPUs (AMD EPYC).", "Our DFT code, r²SCAN single point with band energies (7 atoms, 320 k-points, bands at 447 k-points): 10 s on 16 vCPUs (AMD EPYC).", "Our DFT code, r²SCAN single point with density of states (7 atoms, 135 k-points, 1,080-point k-mesh for the density of states): 10 s on 16 vCPUs (AMD EPYC).", "Our DFT code, r²SCAN+SOC single point with density of states (7 atoms, 135 k-points, 1,080-point k-mesh for the density of states): 25 s on 16 vCPUs (AMD EPYC).", "Together these used 50 vCPU-minutes."]}}